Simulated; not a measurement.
{"formula": "NaLi2BO3", "space_group": "P2_1/c", "property": "electric field gradients and quadrupole couplings", "method": {"name": "r²SCAN", "program": "dft", "known_error": "In our tests on 74 crystals, 83 quadrupole couplings of various elements lay typically 10% from the measured ones, and within 25% four times in five, though small ones can be far off."}, "notes": ["The gradients are for atoms at rest. Vzz is the tensor's principal value of largest size. A coupling is the size of eQVzz/h, for the isotope's tabulated quadrupole moment Q (Stone, IAEA, INDC(NDS)-0833, 2021). A site's number counts its element's sites in the structure's order.", "The remaining notes are on the crystal's structure and ground state.", "The gap in r²SCAN is typically 20 to 30% too narrow, by our tests."], "caution": "Some of these results are doubtful; see the notes after them.", "structure": {"cell": {"a": 4.898, "b": 12.005, "c": 9.538, "beta": 105.84}, "sites": [["Na", "4e", 0.028, 0.1961, 0.3222], ["Na", "4e", 0.3495, 0.6213, 0.6132], ["Li", "4e", 0.185, 0.148, 0.058], ["Li", "4e", 0.223, 0.1534, 0.6432], ["Li", "4e", 0.2414, 0.5038, 0.9803], ["Li", "4e", 0.4773, 0.6023, 0.2027], ["B", "4e", 0.0452, 0.0228, 0.7804], ["B", "4e", 0.3612, 0.7111, 0.9232], ["O", "4e", 0.1072, 0.7412, 0.9474], ["O", "4e", 0.1378, 0.5077, 0.1595], ["O", "4e", 0.1753, 0.0352, 0.1916], ["O", "4e", 0.1653, 0.1154, 0.8585], ["O", "4e", 0.4661, 0.7353, 0.3195], ["O", "4e", 0.4758, 0.1261, 0.4962]], "relaxed_in": "r²SCAN", "starting_structure": "a measured one from the Crystallography Open Database"}, "values": {"sites": {"Na1": {"Vzz_1e21_V_per_m2": -0.81, "asymmetry": 0.92, "isotope": "23Na", "quadrupole_coupling_size_MHz": 2.04, "highest_NQR_line_MHz": 1.15}, "Na2": {"Vzz_1e21_V_per_m2": 1.82, "asymmetry": 0.29, "isotope": "23Na", "quadrupole_coupling_size_MHz": 4.57, "highest_NQR_line_MHz": 2.32}, "Li1": {"Vzz_1e21_V_per_m2": 0.136, "asymmetry": 0.93, "isotope": "7Li", "quadrupole_coupling_size_MHz": 0.132, "highest_NQR_line_MHz": 0.075}, "Li2": {"Vzz_1e21_V_per_m2": 0.119, "asymmetry": 0.82, "isotope": "7Li", "quadrupole_coupling_size_MHz": 0.115, "highest_NQR_line_MHz": 0.064}, "Li3": {"Vzz_1e21_V_per_m2": -0.081, "asymmetry": 0.97, "isotope": "7Li", "quadrupole_coupling_size_MHz": 0.078, "highest_NQR_line_MHz": 0.045}, "Li4": {"Vzz_1e21_V_per_m2": 0.051, "asymmetry": 0.42, "isotope": "7Li", "quadrupole_coupling_size_MHz": 0.05, "highest_NQR_line_MHz": 0.025}, "B1": {"Vzz_1e21_V_per_m2": 2.69, "asymmetry": 0.16, "Vzz_axis": "at 89° to its shortest bond (to O)", "isotope": "11B", "quadrupole_coupling_size_MHz": 2.64, "highest_NQR_line_MHz": 1.32}, "B2": {"Vzz_1e21_V_per_m2": 2.69, "asymmetry": 0.08, "Vzz_axis": "at 90° to its shortest bond (to O)", "isotope": "11B", "quadrupole_coupling_size_MHz": 2.64, "highest_NQR_line_MHz": 1.32}, "O1": {"Vzz_1e21_V_per_m2": -6.52, "asymmetry": 0.67, "isotope": "17O", "quadrupole_coupling_size_MHz": 4.03, "highest_NQR_line_MHz": 1.13}, "O2": {"Vzz_1e21_V_per_m2": -6.19, "asymmetry": 0.73, "isotope": "17O", "quadrupole_coupling_size_MHz": 3.83, "highest_NQR_line_MHz": 1.06}, "O3": {"Vzz_1e21_V_per_m2": -6.37, "asymmetry": 0.71, "isotope": "17O", "quadrupole_coupling_size_MHz": 3.94, "highest_NQR_line_MHz": 1.09}, "O4": {"Vzz_1e21_V_per_m2": -6.16, "asymmetry": 0.64, "isotope": "17O", "quadrupole_coupling_size_MHz": 3.81, "highest_NQR_line_MHz": 1.07}, "O5": {"Vzz_1e21_V_per_m2": -6.45, "asymmetry": 0.6, "isotope": "17O", "quadrupole_coupling_size_MHz": 3.99, "highest_NQR_line_MHz": 1.13}, "O6": {"Vzz_1e21_V_per_m2": -5.95, "asymmetry": 0.75, "isotope": "17O", "quadrupole_coupling_size_MHz": 3.68, "highest_NQR_line_MHz": 1.01}}}, "ground_state": {"method": "r²SCAN", "program": "dft", "energy_above_hull_meV_per_atom": 0, "magnetic_order": "none"}, "notes_on_the_results": {"notes": ["By Löwdin's projections, B1's p orbital along the axis of Vzz holds 0.60 electrons, and the two across it 0.66 each on average; B2's p orbital along the axis of Vzz holds 0.60 electrons, and the two across it 0.66 each on average. These counts move charge from anions to cations, so they compare only between sites with like neighbours, and to about 0.03 electron. In our tests an imbalance of under 0.2 electron followed the gradient poorly.", "Where the asymmetry is near 1, Vzz's sign and axis say little."]}, "run_times": {"this_property": ["r²SCAN single point with electric field gradients (56 atoms, 84 k-points): 19 s on 16 vCPUs (AMD EPYC).", "r²SCAN single point (56 atoms, 84 k-points): 30 s on 16 vCPUs (AMD EPYC).", "Together these used 13 vCPU-minutes."]}}